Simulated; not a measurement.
{"formula": "SbO2F", "space_group": "Cc", "property": "point defect", "of": {"defect": "O vacancy", "site": ["O", "4a", 0.0665, 0.0781, 0.7489]}, "method": {"name": "DD-RSH-CAM supercell at one k-point, with the atoms held where r²SCAN left them after a search in PBEsol, and corrected for its size", "program": "Our DFT code for the hybrid's energies, with VASP 6.6.1 for the search and the defect's orbitals, our DFT code for the band gap and the permittivities, and pydefect 0.10.1 for the correction", "known_error": "Seven anion vacancies' levels were 0.2 eV from measured ones on average. Those checks against measurement, and any on this hybrid's levels in the notes, took its energies from VASP, and weren't repeated with our DFT code's, which are used here."}, "notes": ["The remaining notes are on the crystal's structure and ground state.", "The gap in r²SCAN is typically 20 to 30% too narrow, by our tests."], "caution": "Some of these results are doubtful; see the notes after them.", "values": {"host_band_gap_eV": 4.94, "stable_charges": null, "transition_levels": [{"charges": "+2/0", "above_valence_band_eV": null, "below_conduction_band_eV": null}, {"charges": "0/-1", "above_valence_band_eV": 4.86, "below_conduction_band_eV": 0.08}]}, "structure": {"cell": {"a": 8.618, "b": 5.17, "c": 5.468, "beta": 124.58}, "sites": [["Sb", "4a", 0, 0.2185, 0], ["O", "4a", 0.0665, 0.0781, 0.7489], ["O", "4a", 0.2403, 0.3804, 0.2622], ["F", "4a", 0.4315, 0.0559, 0.7495]], "relaxed_in": "r²SCAN", "starting_structure": "a calculated one from the Materials Project"}, "ground_state": {"method": "r²SCAN", "program": "our DFT code", "energy_above_hull_meV_per_atom": 24, "magnetic_order": "none"}, "notes_on_the_results": {"notes": ["Charges from +2 to −2 were calculated, in a supercell of 64 atoms whose images lie 10.1 Å apart. There, at one mean-value k-point, away from Γ, VASP relaxed 14 defect structures with PBEsol, and then, with r²SCAN, the best at each charge that the defect held. A relaxation stops, often at its first step in the second functional, once it is predicted to gain under 4 meV more in the first or 8 meV in the second, and that gain is counted. One that runs out of steps may have up to 50 meV left. The size correction (after Kumagai and Oba) uses a static permittivity of 8.8 to 14.1 by axis. Of two sites it is on the one that is lowest at a charge of +2, by 0.05 eV in PBEsol. Its other charges were started only there, and on another site its levels may differ.", "VASP then ran DD-RSH-CAM on five of the defect's structures and on the perfect cell, with the atoms held. Those are the states that were stable in r²SCAN or might become so, and the hybrid hasn't tested any other charge. The valence-band top is the perfect cell's highest level, moved by r²SCAN's step from its k-point to the true top, and the gap of 4.9 eV is DD-RSH-CAM's by our DFT code. These values leave out spin–orbit coupling, which hardly changes the ground state's gap. DD-RSH-CAM's share of exact exchange falls from 100% at short range to 28% at long range, which is the inverse of the crystal's electronic permittivity, and is half way between at 0.3 Å. Our DFT code then ran each of VASP's DD-RSH-CAM supercells again, with its own PAW files, starting from VASP's spins, and sought no other spin. The hybrid's energies and forces, the potentials for its size corrections and the perfect cell's levels are all our DFT code's. VASP's runs give only the shapes and heights of the defect's orbitals, which decide whether a state counts, and the atoms' shares of the spin.", "The level (0/−1) lies 4.86 eV above the valence-band top and 0.08 eV below the conduction-band bottom.", "At a charge of +2, its 2 nearest Sb (at first 1.91 Å away) move about 0.35 Å outwards. At a charge of 0, its 2 nearest Sb (at first 1.91 Å away) move by up to 0.5 Å inwards. At a charge of −1, with one unpaired electron and 59% of the atoms' spin on two Sb and two O, its 2 nearest Sb (at first 1.91 Å away) move by up to 0.5 Å inwards.", "At a charge of −2, DD-RSH-CAM leaves a force of 1.2 eV/Å, net of any in the perfect cell, on an atom of a localised state that misses being stable by 0.14 eV, so that state might gain up to some tenths of an eV by relaxing.", "The study in r²SCAN has these doubts, which the hybrid hasn't tested. With the Fermi level at the valence-band top, F on O's site and a distant vacancy of F together cost 1.0 eV less, so there this vacancy may turn into such a pair.", "The level (0/−1) lies so near the conduction-band bottom that the charge −1 may not be stable. In our tests on nine oxides of Zn, Cd or main-group metals, DD-RSH-CAM's gap was always wider than the measured one, by 0.7 eV on average. So this gap may be too wide, and levels may lie nearer one edge or both than is given.", "Separate calculations, on this crystal or similar ones, suggest that, at a charge of +2 or +1, the vacancy may have a lower structure than this search found, in which an atom of another element has left its own site for the empty one. So the values that this is estimated to change most aren't given, and others may be off by some tenths of an eV. The other values and notes are for the structures that were found, which may persist behind a barrier that wasn't calculated.", "The remaining notes are on the crystal's structure and ground state.", "The crystal lies 24 meV per atom above another structure of this formula, one from our own calculations in space group P2_1/c, whose strongest bonds, judged by their lengths, form layers."]}, "run_times": {"this_property": ["Our DFT code, r²SCAN DFPT permittivity and Born charges with their ground state (8 atoms, 144 k-points, further k-points of its own for the field's response): 45 s on 4 vCPUs (Intel Xeon 6975P-C).", "Our DFT code, RPA@r²SCAN dielectric matrix at one q-point with its ground state (8 atoms, 4 k-points, 900 empty bands, 150 eV screening cutoff): 20 s on 16 vCPUs (Intel Xeon).", "Our DFT code, DD-RSH-CAM single point (8 atoms, 100 k-points): 28 s on 16 vCPUs (Intel Xeon).", "Our DFT code, DD-RSH-CAM's screened stand-in single point with band energies (8 atoms, 100 k-points, bands at 2 k-points): 61 s on 16 vCPUs (Intel Xeon).", "Our DFT code, r²SCAN single point (8 atoms, 100 k-points): 8 s on 4 vCPUs (Intel Xeon 6975P-C).", "Our DFT code, HSE06 single point with band energies (8 atoms, 100 k-points, bands at 2 k-points): 24 s on 16 vCPUs (Intel Xeon).", "Our DFT code, r²SCAN single point with band energies (8 atoms, 196 k-points, bands at 4 k-points): 11 s on 4 vCPUs (Intel Xeon).", "Our DFT code, r²SCAN DFPT Γ-point phonons, permittivity and Born charges with their ground state (8 atoms, 144 k-points, further k-points of its own for the field's response): 36 s on 16 vCPUs (Intel Xeon).", "pydefect, finite-size charge corrections, 23 runs: 1 to 3 s each on 4 vCPUs (AMD EPYC), summing to 50 s.", "Our DFT code, DD-RSH-CAM single point of a supercell, 6 runs (1 k-point): from 4.4 min (63 atoms) to 13 min (63 atoms, spin-polarised) on 4 vCPUs (Intel Xeon), summing to 49 min.", "Its runs, timed or not, include those on the perfect crystal, and the semilocal search for the defect's structures."]}}